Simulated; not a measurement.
{"film": "MoSi2", "face": "tetragonal MoSi₂(110)", "precursor": "MoO2Cl2", "co_reactants": ["SiCl4", "H2"], "about": "A calculated cycle of thermal atomic layer deposition (ALD), in growth on one face of the film itself, so it says nothing of nucleation on another material. Its values are calculated, and use a measurement only where they say so. The precursor and the process may never have been tried, and volatility wasn't calculated. * marks an adsorbed species, (g) a gas and (s) a solid. Formulas show which atoms are joined, and no multiple bonds.", "caveat": "In rev-vdW-DF2's tests of this slab with Cl, CO and an adatom, a finer k-mesh than the energies' moved an energy of adsorption by up to 0.005 eV (0.2%), a wider cell (where the site was the same) by 0.007 eV (0.3%), and more held layers by 0.04 eV (2.1%), where the percentages are of those energies' mean size. The film is taken to be this form of the crystal, though it may grow in another, or be amorphous.", "series": ["Thermal ALD on tetragonal MoSi₂(110) with SiCl4 and then H2, in which the metal's precursor changes", "Thermal ALD on tetragonal MoSi₂(110) from MoO2Cl2, in which the co-reactant changes", "Thermal ALD from MoO2Cl2 and SiCl4 and then H2, in which the film or its face changes"], "conditions": "MoO2Cl2 at 10 Pa for 2 s, then SiCl4 at 100 Pa for 10 s, then H2 at 100 Pa for 10 s, each followed by 5 s in vacuum.", "method": {"slab": "The slab was cut from the crystal at rev-vdW-DF2's lattice (a = 3.215, c = 7.867 Å), and is 6.8 Å thick, with its lowest 50% of atoms held and Mo and Si outermost. In rev-vdW-DF2 its surface energy is 8% above that of the lowest face that was tried, (112), at chemical potentials midway between those of the film's equilibria with its two neighbouring solids.", "dft": "Plane-wave PAW DFT in our DFT code. Each adsorbed fragment and each step was calculated alone on a slab about 11 to 14 Å wide. Learned potentials proposed poses and paths, and rev-vdW-DF2 gave the structures and the adsorbates' harmonic vibrations. r²SCAN+rVV10, optB88-vdW and RPBE are single points on those. optB88-vdW is close kin to rev-vdW-DF2, so their agreement shows little. RPBE has no dispersion, and can leave a molecule unbound on those structures, which acts as a false barrier to its landing, so its kinetics means little for bulky precursors.", "network": "The steps were listed by rule: the loss of each ligand, the scissions of small fragments, chosen transfers of H and of ligands, and the ways to volatile products. A step outside that list may be faster. A metal complex or silane that any of our cycles doses is taken only in the pose in which it lands, even where a step makes it on the face. Some have a form that is lower by 0.2 to about 2 eV, so such a step can be far too slow.", "rates": "Harmonic transition-state theory, on the adsorbates' own modes less a saddle's lowest, with those under 50 cm⁻¹ raised to that, and ideal gases with their full entropy. There's no tunnelling, and equivalent paths count once. Diffusion and a molecule's landing in its adsorbed state are assumed to have no barrier. An atom joins or leaves a solid, with no barrier, as a bare adatom. On a flat face a lone one usually lies well above the solid, so the last ligand may leave more easily at a real step or island. A metal atom can also do so with one of the face's O, as at a kink, and in a further run with one halogen. Either can give etching, which may or may not be real. Where DFT's layers of a compound film's own elements, or of Al or Zn, gather into islands, atoms also pass straight between those and the solids, which can speed etching as well as growth, though a step's values are a lone adatom's. Other atoms first have to leave theirs.", "simulation": "Our own mean-field rate equations, with 15 sites a nm² and nothing fitted to measurements, ran from the clean face for up to 100 cycles. Residues can go on building up for thousands, so even a growth that isn't marked as still changing may later fall, or stop. By-products never return, one with a metal, Si or B but no C or H leaves no faster than its vapour pressure in that functional allows (where it isn't also a reactant, and the calculated solids and 100 Pa of O2 can make it up; RPBE's is often many powers of ten above the others', and can give false etching), and the face keeps its structure. In a cycle, residues stay on top and block the face, and a solid that their chemical potentials favour is only noted. The precursor was also run by itself, on the steps that all its cycles on this face share, and once more with its metal's carbides, nitrides, oxides and phosphides free to grow and one atomic layer of the film within reach. Any carbon of its own can also become graphite, with no barrier, in a third such run, and in no other. In those three its own O, and its N except on a nitride, are crowded as its other fragments are. No other solid has a surface of its own, so the model can miss the growth of an oxide that ends a real window. The cycles ended sooner only where they repeated exactly, or were very slow to integrate. Any others are marked as still changing if their deposit varied by over 5% plus 0.005 atoms a nm² in the last 30, unless they swing. A swing's mean can depend on the time steps. The metal and each calculated compound of the film's two elements can grow, with no barrier to nucleation or to mixing, though a bare metal atom reaches a compound only through its pure solid, and one atomic layer of the earlier film can react in each cycle, or in the whole of a reactant's run by itself. Many windows rest on that depth. Si or B that nothing takes up stays adsorbed, so its dose limits itself by assumption. Bare foreign adatoms that are under 1e-20 a site name no solid, unless the face also holds islands of them, or bare carbon chains.", "crowding": "A fragment's binding weakens as in DFT's layers of it, or of one with the same two or more atoms other than H, and steeply beyond the densest, which a small cell can make too sharp for a large ligand. Any other, and NH3, is raised by the layer's spreading pressure times its van der Waals footprint, and if it's volatile by at most its binding. Any attraction in DFT's layers is left out, unless single atoms gather into islands. A gas with a calculated vapour pressure counts as volatile above 1e-4 Pa, a sharp switch that can itself start or stop the growth. Only this cycle's own layers lend their curves, so another cycle on this face may crowd the same fragment differently. A molecule that may lie on top of the layer takes almost no room, so one that evaporates slowly can pile up past a layer. A metal complex's saddle is raised as its reactants are, and any other by the mean of its two sides. There are no hydrogen bonds between unlike species, so NH3 and H2O are hindered too much. In 5678 of our rev-vdW-DF2 calculations of a fragment or a saddle in a layer of another, made after this rule was chosen, the mean rise was 0.52 eV, and 0.80 eV by this rule, whose mean error was 0.50 eV (77% of the rises' mean size). 40% of those layers were of O, CO, Cl or F, and 75% on pure metals. A full layer can jam, since a step's products need their whole size in it, which can give a false lack of growth. Growth can be very sensitive to those sizes: making one residue 7% smaller cut one cycle's a hundredfold, and giving fragments that differ only in H their own sizes, in place of one, moved some onsets by over 200 K, in several functionals alike. The model also assumes that H crowds only H, that bare metal atoms crowd only each other, that a co-reactant's own O, N, halogen, Si, B, Al or Zn species crowd only each other (but for O beside a halide or oxide precursor), and that all the rest crowd each other. In DFT's layers those groups do crowd each other. The assumption stands in for a real layer's defects and for reactions on top of it, so the groups' amounts can add up to more than a real face holds. One further run has a single group."}, "checks_against_measurements": ["This model missed our pass mark against published processes (70% of each outcome right, and temperatures within 50 K, better than guessing their median and 75% in order). So did an earlier version, whose cases guided its changes. It ran at its own doses, on flat faces, and is fitted to no case, but wasn't built blind to any. Growth counted, self-limited or not, at any temperature that the paper tried, unless one foreign solid stayed favoured. The figures are rev-vdW-DF2's. Its new cases are too few for a pass. Of 6 processes that grew the metal, it grew it in 3, but all of those are just old cases with one more dose. In 6 that grew an oxide or a nitride, it grew no metal, but nothing else either. For 7 precursors, its temperatures of decomposition were a mean 219 K from the published ones (42% of the absolute temperature; +162 K with its sign), or 120 K (23%; +40 K) if their carbon can become graphite, against 85 K for guessing their median. Many of the published ones are only upper bounds, and one is disputed. On the old cases, which are no test of the changes, it grew the metal in 19 of the 24 that did (RPBE in 4, and rev-vdW-DF2 in 2 if every adsorbate crowds every other), and wrongly in 3 of the 11 that didn't. It was off by 78 K (16%; +58 K) in 18 lowest reported temperatures of growth, against 47 K for guessing, and by 267 K (50%; +255 K) in 8 of decomposition, or 126 K (24%; +37 K) with graphite, against 86 K. Temperatures outside 50 to 650 °C count as those ends, and without graphite 9 of the 15 precursors didn't decompose below 650 °C. Most of the processes that grew the metal burn the ligands of Ru, Rh or Ir, and none confirms the model's growth from a chloride, or of a silicide or an aluminide.", "The model also missed our pass mark on published processes for Co, Cu, Ni, Pt, W and four nitrides, with no silicide or aluminide among them. They were listed beforehand, but the model was then changed after runs on closely related cycles, and a few weren't calculated. In rev-vdW-DF2 it grew the metal in 13 of 15 that did (7 if every adsorbate crowds every other, and 4 in RPBE), though two of those were only a Cu precursor's own decomposition. The count stayed at 13 until more of nitrogen's steps were added, which made it 14, but that came after these results had been seen, so the gain is no test. It grew the metal in just 2 of 12 more that had been set aside as poorer tests. It grew a conducting nitride in 2 of 10 that did, and only from 450 °C. Of 28 that gave an oxide, another nitride or nothing, it wrongly grew the conductor in 11 (4 with that crowding), and nothing in 14. With O₂ or O₃ as the only co-reactant, all 12 processes of Co, Cu, Ni and W really gave oxides, but it gave the metal in 7. It was off by a mean 122 K (23% of the absolute temperature; +89 K with its sign) in 11 lowest reported temperatures of growth, most of all on the nitrides, against 79 K for guessing their median. In 11 temperatures of decomposition, many only bounds and none on Cu or Ni, it was off by 264 K (51%; +264 K), or 135 K (26%; +84 K) with graphite, against 66 K. Those figures count as 650 °C the 2 that didn't grow below that, and the 7 that didn't decompose (1 with graphite).", "Against the tabulated enthalpies of 26 whole reactions of 12 precursors (halides, carbonyls and RuO₄), for each molecule of precursor, the mean absolute error was 1.57 eV (47% of the mean size) in rev-vdW-DF2, 1.59 (47%) in r²SCAN+rVV10, 1.94 (57%) in optB88-vdW and 1.76 (52%) in RPBE. Every one was too far uphill in every method, so the methods' spread doesn't show this error. VASP repeated three of them in all but RPBE, and was a further 0.05 to 0.36 eV uphill (2% to 13% of the error). In rev-vdW-DF2, 93 differences between them of over 0.3 eV (5.1 on average) were 15% off, and 95% had the right sign. So rev-vdW-DF2 missed our pass mark (0.5 eV and 15%). For 3 that burn two precursors' ligands, the mean absolute error was 5.53 eV (8.9% of the mean size) in rev-vdW-DF2, 4.46 (7.1%) in r²SCAN+rVV10, 5.67 (9.1%) in optB88-vdW and 4.88 (7.8%) in RPBE. So rev-vdW-DF2 missed our pass mark (the same).", "Against 15 barriers of small molecules on Ru, Rh, Ir and NiAl, derived from measurements (three are those of functionals that match molecular beams, one of them RPBE), the mean absolute error was 0.41 eV (46% of the mean size) in rev-vdW-DF2, 0.50 (55%) in r²SCAN+rVV10, 0.35 (39%) in optB88-vdW and 0.16 (18%) in RPBE. On average rev-vdW-DF2 put the 7 from the gas 0.56 eV (77%) too low, the 5 splittings on the surface 0.29 eV (31%) too low and the 3 recombinations 0.28 eV (22%) too high. In rev-vdW-DF2, 29 differences between them of over 0.2 eV (0.87 on average) were 58% off, and 86% had the right sign. So rev-vdW-DF2 missed our pass mark (0.2 eV and 25%, with differences under 50% off and 85% right in sign). RPBE met it. Trends between faces are barely tested. No measured case had a halogen, a precursor or a large ligand, or was on Mo or a silicide.", "Against 9 binding energies of H, O and small molecules on Ru, Rh and Ir, derived from measurements, the mean absolute error was 0.33 eV (29% of the mean size) in rev-vdW-DF2, 0.49 (43%) in r²SCAN+rVV10, 0.33 (29%) in optB88-vdW and 0.29 (25%) in RPBE. In rev-vdW-DF2, all of them were too strong. RPBE's error is mostly that of NH₃ and two alkanes, which it binds too weakly or not at all. In rev-vdW-DF2, 7 differences between them of over 0.2 eV (0.61 on average) were 25% off, and 100% had the right sign. So rev-vdW-DF2 missed our pass mark (0.2 eV and 25%, with differences under 50% off and 85% right in sign). Trends between faces are barely tested. No measured case had a halogen, a precursor or a large ligand, or was on Mo or a compound."], "this_network": {"fragments": 48, "steps": {"with a saddle": 70, "with no saddle on their lowest proposed path": 3, "with an estimated top": 4, "dropped, since a fragment of theirs falls apart by itself": 1}, "layers": 9}, "how_steps_are_given": "Each functional's list is the reaction energy and the barrier (electronic, in eV), and log10 of the rate constant per second at 200, 300 and 400 °C. All are for the bare face, and count from reactants that lie apart, so crowding changes them. A rate is the constant times each reactant's coverage, and a landing's is for one site at its dose's pressure. The bonds and the prefactor are rev-vdW-DF2's, and the prefactor goes with the electronic barrier at 300 °C. The lists of fastest steps rank only scissions, chosen transfers and desorption, and not additions or most other reverse steps, which may be faster.", "cycle": {"simulation": "rev-vdW-DF2's at 325 °C", "outcome": "self-limited growth, off the film's composition, with solid SiO2 favoured", "its last cycle's balance for each Mo atom, to two figures, without traces but with side reactions, which an endless supply of gas can make huge": "2 MoO2Cl2(g) + 3.5 H2(g) → 0.97 Mo(s) + MoOCl3(g) + HCl(g) + 3 H2O(g)", "doubt": "For its gases to leave at 325 °C, the model's crowding has to weaken their binding: MoOCl3's by at least 2.1 eV. On a real face they may stay, or react in another way.", "route": "One closed route along that cycle's net flows, for one unit of Mo. Others run beside it, so its net reaction needn't be the balance. On balance this route takes up no SiCl4.", "net": {"reaction": "MoO2Cl2(g) + 3 H2(g) → Mo(s) + 2 HCl(g) + 2 H2O(g)", "electronic energy, and free energy at 200, 300 and 400 °C with each gas at 1 bar, in eV": {"rev-vdW-DF2": [0.51, 0.72, 0.69, 0.66], "r²SCAN+rVV10": [0.32, 0.53, 0.5, 0.48], "optB88-vdW": [0.84, 1.06, 1.03, 1.0], "RPBE": [0.74, 0.96, 0.93, 0.9]}, "agreement": "The functionals agree on the sign at 300 °C, where they differ by up to 0.53 eV, or 67% of its mean size.", "by_other_methods": {"about": "Enthalpy at 298 K, partly from measurement. The gases and the solid's free atoms are in each method, in Gaussians, with rev-vdW-DF2's vibrations. The atoms condense by their elements' measured enthalpies of sublimation (CRC Handbook, 2000), and a compound forms from its elements in rev-vdW-DF2. It has no spin–orbit coupling, whose lowering of a heavy atom would put deposition further downhill. No rate or simulation uses it. Against the tabulated enthalpies of 12 reductions of gaseous halides and oxides by H₂, the mean absolute error was 0.46 eV (20% of the mean size) in ωB97M-V, 0.55 (23%) in ωB97M(2) and 0.35 (15%) in CCSD(T). So ωB97M-V missed our pass mark (0.5 eV and 15%). On the 26 reactions by which the slabs' methods were checked, the mean absolute error was 0.72 eV (21% of the mean size) in ωB97M-V, 0.85 (25%) in ωB97M(2) and 0.32 (9.4%) in CCSD(T). On the 3 that burn ligands, the mean absolute error was 1.68 eV (2.7% of the mean size) in ωB97M-V, 1.68 (2.7%) in ωB97M(2) and 0.32 (2.1%) in CCSD(T) (on the 1 that gave a value). No scored case had Rh or Ir.", "enthalpy_at_25_°C_eV": {"CCSD(T)": -0.69, "ωB97M-V": -1.22, "ωB97M(2)": -0.21}}}, "doses": [{"dose": "MoO2Cl2", "sum": "MoO2Cl2(g) → 1/3 Mo(s) + 2/3 MoOCl3* + 4/3 O*", "steps": [{"step": "MoO2Cl2(g) → MoO2Cl2*", "rev-vdW-DF2": [-3.71, 0.0, 3.8, 3.7, 3.7], "r²SCAN+rVV10": [-3.93, 0.0, 3.8, 3.7, 3.7], "optB88-vdW": [-3.74, 0.0, 3.8, 3.7, 3.7], "RPBE": [-1.93, 0.0, 3.8, 3.7, 3.7]}, {"step": "MoO2Cl2* → MoOCl2* + O*", "times": "2/3", "rev-vdW-DF2": [-0.3, 0.36, 9.5, 10.1, 10.6], "r²SCAN+rVV10": [-0.39, 0.31, 9.9, 10.5, 10.9], "optB88-vdW": [-0.31, 0.41, 8.9, 9.6, 10.1], "RPBE": [-0.09, 0.4, 9.0, 9.7, 10.2], "bonds_at_the_saddle": "Mo–O 2.28 Å", "log10_prefactor": 13.2}, {"step": "MoO2Cl2* → MoO2Cl* + Cl*, with no saddle by assumption", "times": "1/3", "note": "Many starts of MoO2Cl2* fell apart as they relaxed on the learned potential PET-MAD, so the simulation lets it split and rejoin with no saddle, beside any path that has one. DFT didn't test that.", "reaction_energy_eV": {"rev-vdW-DF2": 0.06, "r²SCAN+rVV10": 0.14, "optB88-vdW": 0.08, "RPBE": -0.08}}, {"step": "MoO2Cl* → MoO2* + Cl*", "times": "1/3", "rev-vdW-DF2": [0.03, 4.3, 5.7, 6.8], "r²SCAN+rVV10": [0.03, 0.91, 3.0, 4.7, 5.9], "optB88-vdW": [0.0, 0.76, 4.6, 6.0, 7.0], "RPBE": [0.0, 0.87, 3.4, 5.0, 6.2], "bonds_at_the_saddle": "Mo–Cl 3.81 Å", "log10_prefactor": 12.7}, {"step": "MoOCl2* + Cl* → MoOCl3*", "times": "2/3", "rev-vdW-DF2": [-0.1, 0.28, 10.1, 10.6, 10.9], "r²SCAN+rVV10": [-0.07, 0.23, 10.6, 11.0, 11.3], "optB88-vdW": [-0.01, 0.32, 9.6, 10.2, 10.6], "RPBE": [-0.16, 0.13, 11.6, 11.9, 12.1], "bonds_at_the_saddle": "Mo–Cl 3.37 Å", "log10_prefactor": 13.0}, {"step": "MoO2* → MoO* + O*", "times": "1/3", "rev-vdW-DF2": [0.91, 1.41, -2.4, 0.2, 2.0], "r²SCAN+rVV10": [0.89, 1.49, -3.2, -0.5, 1.5], "optB88-vdW": [0.9, 1.4, -2.3, 0.3, 2.1], "RPBE": [0.95, 1.43, -2.7, 0.0, 1.9], "bonds_at_the_saddle": "Mo–O 3.11 Å", "log10_prefactor": 12.6}, {"step": "MoO* → Mo(s) + O*, as at a kink, with no saddle by assumption", "times": "1/3", "reaction_energy_eV": {"rev-vdW-DF2": -1.71, "r²SCAN+rVV10": -1.83, "optB88-vdW": -1.65, "RPBE": -1.53}}]}, {"dose": "H2", "sum": "2/3 MoOCl3* + 3 H2(g) + 4/3 O* → 2/3 Mo(s) + 2 HCl(g) + 2 H2O(g)", "steps": [{"step": "MoOCl3* → MoOCl2* + Cl*", "times": "2/3", "rev-vdW-DF2": [0.1, 0.38, 9.0, 9.7, 10.2], "r²SCAN+rVV10": [0.07, 0.3, 9.9, 10.4, 10.8], "optB88-vdW": [0.01, 0.34, 9.5, 10.1, 10.5], "RPBE": [0.16, 0.29, 10.0, 10.5, 10.9], "bonds_at_the_saddle": "Mo–Cl 3.37 Å", "log10_prefactor": 13.1}, {"step": "H2(g) → H2*", "times": "3", "rev-vdW-DF2": [-0.61, 0.0, 5.8, 5.7, 5.7], "r²SCAN+rVV10": [-0.69, 0.0, 5.8, 5.7, 5.7], "optB88-vdW": [-0.55, 0.0, 5.8, 5.7, 5.7], "RPBE": [-0.38, 0.0, 5.8, 5.7, 5.7]}, {"step": "H2* → 2 H*", "times": "3", "rev-vdW-DF2": [0.14, 0.29, 10.7, 11.1, 11.4], "r²SCAN+rVV10": [0.21, 0.31, 10.4, 10.9, 11.2], "optB88-vdW": [0.1, 0.32, 10.4, 10.8, 11.2], "RPBE": [0.2, 0.31, 10.5, 10.9, 11.2], "bonds_at_the_saddle": "H–H 1.38 Å", "log10_prefactor": 13.6}, {"step": "Cl* + H* → HCl*", "times": "2", "rev-vdW-DF2": [1.17, 1.21, 0.2, 2.5, 4.1], "r²SCAN+rVV10": [1.17, 1.2, 0.2, 2.5, 4.1], "optB88-vdW": [1.23, 1.27, -0.5, 1.9, 3.6], "RPBE": [1.1, 1.12, 1.0, 3.2, 4.7], "bonds_at_the_saddle": "Cl–H 1.34 Å", "log10_prefactor": 13.1}, {"step": "HCl* → HCl(g)", "times": "2", "rev-vdW-DF2": [0.51, 0.51, 9.6, 10.4, 10.9], "r²SCAN+rVV10": [0.55, 0.55, 9.1, 10.0, 10.6], "optB88-vdW": [0.51, 0.51, 9.5, 10.3, 10.9], "RPBE": [0.04, 0.04, 13.0, 13.1, 13.1], "log10_prefactor": 14.9}, {"step": "MoOCl2* + O* → MoO2Cl2*", "times": "2/3", "rev-vdW-DF2": [0.3, 0.66, 6.2, 7.4, 8.3], "r²SCAN+rVV10": [0.39, 0.71, 5.7, 7.0, 7.9], "optB88-vdW": [0.31, 0.72, 5.5, 6.8, 7.8], "RPBE": [0.09, 0.48, 8.0, 8.9, 9.5], "bonds_at_the_saddle": "Mo–O 2.28 Å", "log10_prefactor": 13.2}, {"step": "MoO2Cl2* → MoO2Cl* + Cl*, with no saddle by assumption", "times": "2/3", "values": "as above"}, {"step": "MoO2Cl* → MoO2* + Cl*", "times": "2/3", "values": "as above"}, {"step": "MoO2* → MoO* + O*", "times": "2/3", "values": "as above"}, {"step": "MoO* → Mo(s) + O*, as at a kink, with no saddle by assumption", "times": "2/3", "values": "as above"}, {"step": "H* + O* → OH*", "times": "4", "rev-vdW-DF2": [0.38, 1.12, 0.7, 2.8, 4.2], "r²SCAN+rVV10": [0.36, 1.14, 0.5, 2.6, 4.1], "optB88-vdW": [0.42, 1.19, 0.0, 2.2, 3.7], "RPBE": [0.28, 1.08, 1.3, 3.2, 4.6], "bonds_at_the_saddle": "O–H 1.36 Å", "log10_prefactor": 12.7}, {"step": "2 OH* → H2O* + O*", "times": "2", "rev-vdW-DF2": [-0.01, 0.25, 11.5, 11.7, 12.0], "r²SCAN+rVV10": [-0.01, 0.29, 11.1, 11.4, 11.7], "optB88-vdW": [0.0, 0.26, 11.4, 11.7, 11.9], "RPBE": [-0.09, 0.25, 11.5, 11.8, 12.0], "bonds_at_the_saddle": "O–H 1.30 Å, H–O 1.16 Å", "log10_prefactor": 14.0}, {"step": "H2O* → H2O(g)", "times": "2", "rev-vdW-DF2": [0.72, 0.72, 8.1, 9.3, 10.0], "r²SCAN+rVV10": [0.81, 0.81, 7.2, 8.5, 9.4], "optB88-vdW": [0.72, 0.72, 8.1, 9.3, 10.0], "RPBE": [0.31, 0.31, 12.5, 12.9, 13.1], "log10_prefactor": 15.6}]}]}, "competing_reactions": {"fastest_steps_of_each_reactant_and_ligand": {"MoO2Cl2*": [{"step": "MoO2Cl2* → MoO2Cl* + Cl*, with no saddle by assumption", "values": "as above"}, {"step": "MoO2Cl2* → MoO2Cl* + Cl*", "rev-vdW-DF2": [0.06, 0.29, 10.2, 10.8, 11.1], "r²SCAN+rVV10": [0.14, 0.37, 9.3, 10.0, 10.5], "optB88-vdW": [0.08, 0.31, 10.0, 10.5, 10.9], "RPBE": [-0.08, 0.27, 10.5, 10.9, 11.3], "bonds_at_the_saddle": "Mo–Cl 3.23 Å", "log10_prefactor": 13.3}, {"step": "MoO2Cl2* → MoOCl2* + O*", "values": "as above"}, {"step": "MoO2Cl2* → MoO2Cl2(g)", "rev-vdW-DF2": [3.71, 3.71, -20.1, -13.4, -8.7], "r²SCAN+rVV10": [3.93, 3.93, -22.6, -15.4, -10.4], "optB88-vdW": [3.74, 3.74, -20.5, -13.7, -9.0], "RPBE": [1.93, 1.93, -1.2, 2.2, 4.6], "log10_prefactor": 19.2}], "SiCl4*": [{"step": "SiCl4* → SiCl3* + Cl*", "rev-vdW-DF2": [0.29, 9.4, 9.9, 10.3], "r²SCAN+rVV10": [-0.47, 0.25, 9.8, 10.3, 10.6], "optB88-vdW": [-0.45, 0.28, 9.5, 10.0, 10.4], "RPBE": [-0.51, 0.25, 9.8, 10.3, 10.6], "bonds_at_the_saddle": "Si–Cl 4.05 Å", "log10_prefactor": 12.5}, {"step": "SiCl4* → SiCl4(g)", "rev-vdW-DF2": [1.82, 1.82, -3.1, 0.2, 2.4], "r²SCAN+rVV10": [1.62, 1.62, -0.9, 1.9, 3.9], "optB88-vdW": [1.85, 1.85, -3.3, -0.1, 2.2], "RPBE": [0.37, 0.37, 12.5, 13.0, 13.1], "log10_prefactor": 16.2}], "H2*": [{"step": "H2* → 2 H*", "values": "as above"}, {"step": "H2* → H2(g)", "rev-vdW-DF2": [0.61, 0.61, 8.6, 9.6, 10.3], "r²SCAN+rVV10": [0.69, 0.69, 7.7, 8.9, 9.7], "optB88-vdW": [0.55, 0.55, 9.3, 10.1, 10.7], "RPBE": [0.38, 0.38, 11.1, 11.6, 12.0], "log10_prefactor": 15.0}, {"step": "H2* + O* → OH* + H*", "rev-vdW-DF2": [0.53, 1.05, 1.7, 3.5, 4.8], "r²SCAN+rVV10": [0.57, 1.11, 1.0, 3.0, 4.4], "optB88-vdW": [0.52, 1.07, 1.5, 3.3, 4.6], "RPBE": [0.48, 1.04, 1.7, 3.6, 4.8], "bonds_at_the_saddle": "H–H 1.03 Å, H–O 1.33 Å", "log10_prefactor": 12.7}]}, "the_precursor_alone": {"about": "One dose and purge of the precursor on the clean face at 400 °C, in rev-vdW-DF2's simulation.", "gases_given_off_less_taken_up_per_nm2": {"MoO2Cl2(g)": -9.1, "SiCl4(g)": 4.1, "MoOCl3(g)": 0.54}, "left_on_each_nm2": {"O*": 17, "SiO*": 0.75}, "doubt": "For its gases to leave at 400 °C, the model's crowding has to weaken their binding: MoOCl3's by at least 1.8 eV. On a real face they may stay, or react in another way.", "one_of_its_routes": "1/2 MoSi2(s) + MoO2Cl2(g) → 1/2 Mo3Si(s) + 1/2 SiCl4(g) + 2 O*", "steps": [{"step": "MoO2Cl2(g) → MoO2Cl2*", "values": "as above"}, {"step": "MoO2Cl2* → MoO2Cl* + Cl*, with no saddle by assumption", "values": "as above"}, {"step": "MoO2Cl* → MoO2* + Cl*", "values": "as above"}, {"step": "MoO2* → MoO* + O*", "values": "as above"}, {"step": "MoO* → Mo(s) + O*, as at a kink, with no saddle by assumption", "values": "as above"}, {"step": "3/5 MoSi2(s) → 1/5 Mo3Si(s) + Si*", "times": "5/6", "reaction_energy_eV": {"rev-vdW-DF2": 0.26, "r²SCAN+rVV10": 0.3, "optB88-vdW": 0.15, "RPBE": 0.34}}, {"step": "5/3 Mo(s) + Si* → 1/3 Mo5Si3(s)", "times": "3/5", "reaction_energy_eV": {"rev-vdW-DF2": -0.68, "optB88-vdW": -0.56, "RPBE": -0.77}}, {"step": "3/4 Mo5Si3(s) → 5/4 Mo3Si(s) + Si*", "times": "4/15", "reaction_energy_eV": {"rev-vdW-DF2": 0.4, "r²SCAN+rVV10": 0.45, "optB88-vdW": 0.32, "RPBE": 0.5}}, {"step": "Cl* + Si* → SiCl*", "times": "1/2", "rev-vdW-DF2": [0.42, 7.7, 8.5, 9.1], "r²SCAN+rVV10": [0.35, 0.54, 6.9, 7.9, 8.6], "optB88-vdW": [0.45, 0.48, 7.5, 8.4, 9.0], "RPBE": [0.19, 0.48, 7.5, 8.4, 9.0], "bonds_at_the_saddle": "Si–Cl 2.66 Å", "log10_prefactor": 12.6}, {"step": "SiCl* + Cl* → SiCl2*", "times": "1/2", "rev-vdW-DF2": [0.3, 0.42, 7.6, 8.4, 9.0], "r²SCAN+rVV10": [0.27, 0.44, 7.5, 8.3, 8.9], "optB88-vdW": [0.32, 0.44, 7.5, 8.3, 8.8], "RPBE": [0.35, 0.5, 6.8, 7.7, 8.4], "bonds_at_the_saddle": "Cl–Si 2.73 Å", "log10_prefactor": 12.2}, {"step": "SiCl2* + Cl* → SiCl3*", "times": "1/2", "rev-vdW-DF2": [0.19, 0.24, 10.2, 10.6, 10.9], "r²SCAN+rVV10": [0.36, 0.37, 8.8, 9.5, 10.0], "optB88-vdW": [0.2, 0.2, 10.5, 10.9, 11.2], "RPBE": [0.32, 0.32, 9.3, 10.0, 10.4], "bonds_at_the_saddle": "Si–Cl 2.83 Å", "log10_prefactor": 12.7}, {"step": "SiCl3* + Cl* → SiCl4*", "times": "1/2", "rev-vdW-DF2": [0.75, 4.3, 5.7, 6.7], "r²SCAN+rVV10": [0.47, 0.72, 4.6, 5.9, 6.9], "optB88-vdW": [0.45, 0.73, 4.5, 5.9, 6.9], "RPBE": [0.51, 0.75, 4.3, 5.7, 6.7], "bonds_at_the_saddle": "Si–Cl 4.05 Å", "log10_prefactor": 12.3}, {"step": "SiCl4* → SiCl4(g)", "times": "1/2", "values": "as above"}]}, "by_thermodynamics": {"about": "Each reactant's most favourable overall reaction by itself or with the film, whatever its rate, among the calculated solids and this network's gases, by rev-vdW-DF2's free energy at 300 °C.", "MoO2Cl2": {"reaction": "3/2 MoSi2(s) + MoO2Cl2(g) → 1/2 Mo5Si3(s) + SiO2(s) + 1/2 SiCl4(g)", "electronic energy, and free energy at 200, 300 and 400 °C with each gas at 1 bar, in eV": {"rev-vdW-DF2": [-4.23, -3.56, -3.43, -3.3], "r²SCAN+rVV10": [-4.87, -4.19, -4.06, -3.94], "optB88-vdW": [-4.54, -3.86, -3.73, -3.61], "RPBE": [-3.18, -2.5, -2.37, -2.25]}, "agreement": "The functionals agree on the sign at 300 °C, where they differ by up to 1.69 eV, or 50% of its mean size."}, "SiCl4": "none", "H2": "none"}, "decomposition_in_the_gas": {"method": "Single points in Gaussian bases in our DFT code, on PBE0-D3(BJ) structures, for the single steps that a search with the learned potential OrbMol-v2 found likeliest. Saddles have transition-state theory's rates, and bonds that break without one a ceiling, from rejoining at every collision. The rates are for 10 Pa of the vapour in 100 Pa of N2, and are forward ones alone, so less is lost where the products rejoin. Surfaces, chains and routes of several steps aren't counted, and can be far faster. Against 5 measured rates of silanes' and aluminium alkyls' eliminations at high pressure, the rates were off by a mean factor of 18.1 in ωB97M-V, 19.8 in PBE0-D3(BJ) and 86.0 in r²SCAN-D4. As free-energy barriers, in ωB97M-V, 8 differences between them of over 0.2 eV (0.68 on average) were 29% off, and 100% had the right sign. So ωB97M-V missed our pass mark (tenfold, with differences under 50% off and 85% right in sign). No transition metal's rate was checked, nor the slowing at low pressure. These rates aren't in the simulation.", "MoO2Cl2": {"fastest_at_400_°C": "MoO2Cl2 → MoO2Cl + Cl", "log10 of a ceiling on the calculated channels' forward rate per second at 200, 300 and 400 °C": {"ωB97M-V": [-27.8, -20.4, -15.4], "PBE0-D3(BJ)": [-28.8, -21.3, -16.1], "r²SCAN-D4": [-30.6, -22.7, -17.2], "ωB97M(2)": [-29.0, -21.4, -16.2], "CCSD(T)": [-27.8, -20.5, -15.4]}}, "SiCl4": {"fastest_at_400_°C": "SiCl4 → SiCl3 + Cl", "log10 of a ceiling on the calculated channels' forward rate per second at 200, 300 and 400 °C": {"ωB97M-V": [-33.7, -25.2, -19.3], "PBE0-D3(BJ)": [-31.8, -23.6, -18.0], "r²SCAN-D4": [-31.6, -23.5, -17.9], "ωB97M(2)": [-33.3, -24.9, -19.1], "CCSD(T)": [-32.7, -24.4, -18.6]}}, "H2": {"fastest_at_400_°C": "H2 → 2 H", "log10 of a ceiling on the calculated channels' forward rate per second at 200, 300 and 400 °C": {"ωB97M-V": [-39.8, -31.6, -25.8], "PBE0-D3(BJ)": [-38.0, -30.1, -24.5], "r²SCAN-D4": [-39.4, -31.3, -25.6], "ωB97M(2)": [-39.8, -31.6, -25.8], "CCSD(T)": [-40.2, -31.9, -26.1]}}}}, "simulated_growth": {"about": "Simulated every 25 °C. Growth is the metal's atoms a nm² in the last cycle, and counts from 0.15. It's unlimited, as in chemical vapour deposition, if it's over 30 or if a dose of the precursor by itself still deposits over a quarter as much after 200 to 1,900 s of it, on the shared steps, which lack any traps or routes that this cycle's add. That deposit may then still be changing, by tenfold or more. What one reactant deposits otherwise is named at about that share, and etching is a net loss of the metal. Such rates assume an endless supply of gas. Self-limited growth needn't be saturated, since the cycle may clear the residues that stop a reactant by itself. A window is where growth is self-limited, the metal's share of the deposit is within 9 at.% of the film's, the precursor doesn't go on depositing with its residues, and no foreign solid is named. One is named only if it's favoured at the end of every dose (in unlimited growth, of the precursor's), among the elements and the incomplete set of compounds, nearly all binary, that were calculated. The face also has to hold over one atom a nm² of each of its foreign elements, even if only in whole ligands, so a solid may be favoured within a window too. Of several, the one that gains most for each of its atoms is named, though another may be more stable. Where the cycles swing, and no solid passes that test in all of them, one that passes it in over half of them is named. All four functionals put every checked deposition from a halide, a carbonyl or RuO4 too far uphill, by about half of its enthalpy's mean size, so a lack of growth, or etching, may be false even where they agree.", "doubt": "SiO leaves as fast as its vapour pressure in the model allows at 550 to 650 °C in rev-vdW-DF2; 575 to 650 °C in optB88-vdW; 425 to 525 °C in RPBE. That rate is an upper bound, and the pressure can be several powers of ten off, so any etching, onset or end of growth there is unsure.", "rev-vdW-DF2": {"outcomes": {"50 to 225 °C": "no growth of MoSi2, with solid SiO2 favoured", "250 to 450 °C": "self-limited growth, off the film's composition, with solid SiO2 favoured", "475 °C": "self-limited growth, off the film's composition", "500 °C": "etching, with solid SiO2 favoured", "525 to 650 °C": "etching; a dose converts or removes nearly all of the main solid within reach, so the amounts may depend on that assumed depth"}, "°C": [100, 150, 200, 250, 300, 350, 400], "Mo in a cycle": [0, 0, 0, 0.21, 1.1, 1.8, 2.9], "Si in a cycle": [0, 0, 0, 0.16, 0.07, 0.0063, 0], "Mo from the precursor alone": [0, 0, 0.017, 0.01, 0, 0, 0], "where_the_layer_swings_from_cycle_to_cycle_so_that_the_last_ones'_mean_is_given": "500 °C", "at_225_°C_where_the_cycles_give_no_growth": {"left_on_each_nm2": {"MoOCl3*": 1.9, "SiCl3*": 0.73, "MoCl4*": 0.53, "O*": 0.5}, "most_limiting_step": "MoO2* → MoO* + O*, in the dose and purge of MoO2Cl2. Its barrier on the bare face is 1.41 eV. Made ten times faster both ways, it raises the growth a few cycles later from 0.028 to 0.26, the most of 12 tried that pile up no residue. Over the last 20 of 200 more cycles the mean growth is 0.057 with that haste, and 0.028 without."}}, "r²SCAN+rVV10": {"outcomes": {"50 to 275 °C": "no growth of MoSi2, with solid SiO2 favoured", "300 to 625 °C": "self-limited growth, off the film's composition, with solid SiO2 favoured", "650 °C": "self-limited growth, off the film's composition"}, "°C": [100, 150, 200, 250, 300, 350, 400], "Mo in a cycle": [0, 0, 0, 0.028, 0.23, 0.65, 1.5], "Si in a cycle": [0, 0, 0, 0.037, 0.028, 0, 0], "Mo from the precursor alone": [0, 0, 0.01, 0.026, 0, 0, 0], "still_changing_in_the_last_cycle": "275 °C", "at_275_°C_where_the_cycles_give_no_growth": {"left_on_each_nm2": {"O*": 16}, "most_limiting_step": "2 OH* → H2O* + O*, in the dose and purge of H2. Its barrier on the bare face is 0.29 eV. Made ten times faster both ways, it raises the growth a few cycles later from 0.085 to 0.5, the most of 11 tried that pile up no residue. Over the last 20 of 200 more cycles the mean growth is 0.52 with that haste, and 0.084 without."}}, "optB88-vdW": {"outcomes": {"50 to 300 °C": "no growth of MoSi2, with solid SiO2 favoured", "325 to 425 °C": "self-limited growth, off the film's composition, with solid SiO2 favoured", "450 to 475 °C": "self-limited growth, off the film's composition", "500 °C": "no growth of MoSi2", "525 °C": "etching", "550 to 650 °C": "etching; a dose converts or removes nearly all of the main solid within reach, so the amounts may depend on that assumed depth"}, "°C": [100, 150, 200, 250, 300, 350, 400], "Mo in a cycle": [0, 0, 0.0095, 0.048, 0.11, 0.33, 0.94], "Si in a cycle": [0, 0, -0.018, 0.015, -0.0071, 0, 0], "Mo from the precursor alone": [0, 0, 0.026, 0, 0, 0, 0], "still_changing_in_the_last_cycle": "225 °C", "earlier_cycles_that_did_grow_where_the_last_doesn't,_if_ten_or_more": {"250 °C": 15, "275 °C": 19, "300 °C": 10}, "where_the_layer_swings_from_cycle_to_cycle_so_that_the_last_ones'_mean_is_given": "500 to 600 °C", "at_300_°C_where_the_cycles_give_no_growth": {"left_on_each_nm2": {"O*": 16}, "most_limiting_step": "2 OH* → H2O* + O*, in the dose and purge of H2. Its barrier on the bare face is 0.26 eV. Made ten times faster both ways, it raises the growth a few cycles later from 0.11 to 1, the most of 6 tried that pile up no residue. Over the last 20 of 200 more cycles the mean growth is 1 with that haste, and 0.1 without."}}, "RPBE": {"outcomes": {"50 to 325 °C": "no growth of MoSi2, with solid SiO2 favoured", "350 to 375 °C": "etching, with solid SiO2 favoured", "400 °C": "etching", "425 to 650 °C": "etching; a dose converts or removes nearly all of the main solid within reach, so the amounts may depend on that assumed depth"}, "°C": [100, 150, 200, 250, 300, 350, 400], "Mo in a cycle": [0, 0, 0.0089, 0.025, 0, -0.47, -1.5], "Si in a cycle": [-0.056, -0.018, -0.018, 0.013, 0, -0.95, -3.1], "Mo from the precursor alone": [0, 0, 0.027, 0, 0, 0, -0.033], "still_changing_in_the_last_cycle": "150 to 175 °C", "where_the_film_loses_almost_only_Si,_which_can't_last": "50 to 125 °C", "at_325_°C_where_the_cycles_give_no_growth": {"left_on_each_nm2": {"O*": 4.4}}}, "rev-vdW-DF2, if every adsorbate crowds every other": {"50 to 275 °C": "no growth of MoSi2, with solid SiO2 favoured", "300 to 375 °C": "self-limited growth, off the film's composition, with solid SiO2 favoured", "400 to 500 °C": "self-limited growth, off the film's composition", "525 °C": "self-limited growth, off the film's composition, with solid SiO2 favoured", "550 to 650 °C": "etching; a dose converts or removes nearly all of the main solid within reach, so the amounts may depend on that assumed depth"}, "rev-vdW-DF2, if a metal atom can join or leave the film with one halogen, as at a kink": {"50 to 225 °C": "no growth of MoSi2, with solid SiO2 favoured", "250 to 375 °C": "self-limited growth, off the film's composition, with solid SiO2 favoured", "400 to 425 °C": "self-limited growth, off the film's composition, with solid SiO2 favoured; a dose converts or removes nearly all of the main solid within reach, so the amounts may depend on that assumed depth", "450 °C": "self-limited growth, off the film's composition, with solid SiO2 favoured", "475 °C": "etching", "500 to 650 °C": "etching; a dose converts or removes nearly all of the main solid within reach, so the amounts may depend on that assumed depth"}}, "one_simulated_cycle": {"about": "Cycle 100 of rev-vdW-DF2's simulation at 325 °C, on each nm². Only the largest amounts are given.", "doses": [{"dose": "MoO2Cl2", "gases_given_off_less_taken_up": {"MoO2Cl2(g)": -2.9, "MoOCl3(g)": 1.5}, "left_after_its_purge": {"O*": 12, "MoOCl3*": 0.45}, "change_in_solids": {"Mo(s)": 0.97}}, {"dose": "SiCl4", "gases_given_off_less_taken_up": {"SiCl4(g)": -0.016, "MoO2Cl2(g)": 0.0076}, "left_after_its_purge": {"O*": 12, "MoOCl3*": 0.47}, "change_in_solids": {"Mo(s)": -0.048}}, {"dose": "H2", "gases_given_off_less_taken_up": {"H2(g)": -5.1, "H2O(g)": 4.4, "HCl(g)": 1.5}, "left_after_its_purge": {"O*": 7.6}, "change_in_solids": {"Mo(s)": 0.48}}]}, "simulated_window_up_to_400_°C": {"rev-vdW-DF2": "none", "r²SCAN+rVV10": "none", "optB88-vdW": "none", "RPBE": "none", "agreement": "No functional has one.", "rev-vdW-DF2, if every adsorbate crowds every other": "none", "rev-vdW-DF2, if a metal atom can join or leave the film with one halogen, as at a kink": "none", "self-limited growth, without the window's other conditions": {"rev-vdW-DF2": "250 to 400 °C", "r²SCAN+rVV10": "300 to 400 °C", "optB88-vdW": "325 to 400 °C", "RPBE": "none"}}}